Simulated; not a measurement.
{"formula": "CsSeCN", "space_group": "Pnma", "property": "point defect", "of": {"defect": "P on N's site"}, "method": {"name": "r²SCAN+rVV10 supercell at one k-point, searched from several starting structures in PBEsol, corrected for its size, and set against HSE06's band edges", "program": "VASP 6.6.1, with our DFT code for the band edges and the permittivity, and pydefect 0.10.1 for the correction"}, "notes": ["Charges from +4 to −4 were calculated, in a supercell of 48 atoms whose images lie 10.3 Å apart. There, at one mean-value k-point, away from Γ, VASP relaxed 28 defect structures with PBEsol, and then, with r²SCAN+rVV10, the best at each charge that the defect held. A relaxation stops, often at its first step in the second functional, once it is predicted to gain under 4 meV more in the first or 8 meV in the second, and that gain is counted. One that runs out of steps may have up to 50 meV left. The size correction (after Kumagai and Oba) uses a static permittivity of 4.5 to 5.8 by axis.", "An electron that might trap itself beside it wasn't sought. Only the nearest neighbours are listed, so longer bonds may be left out.", "The remaining notes are on the crystal's structure and ground state.", "The gap in r²SCAN+rVV10 is typically 20 to 30% too narrow, by our tests."], "caution": "Some of these results are doubtful; see the notes after them.", "values": {"stable_charges": null, "transition_levels": null, "formation_energy_with_fermi_level_at_valence_band_top_eV": null, "formation_energy_with_fermi_level_in_mid_gap_eV": null}, "structure": {"cell": {"a": 8.086, "b": 6.3, "c": 8.483}, "sites": [["Cs", "4c", 0.1803, 0.25, 0.1147], ["C", "4c", 0.1828, 0.25, 0.5564], ["N", "4c", 0.2968, 0.25, 0.4703], ["Se", "4c", 0.0156, 0.25, 0.6939]], "relaxed_in": "r²SCAN+rVV10", "starting_structure": "a calculated one from the Open Quantum Materials Database"}, "ground_state": {"method": "r²SCAN+rVV10", "program": "our DFT code", "energy_above_hull_meV_per_atom": 125, "magnetic_order": "none"}, "notes_on_the_results": {"notes": ["The band edges are HSE06's, by our DFT code, 4.9 eV apart. Aligned by the mean electrostatic potential, HSE06's valence-band top lies 0.34 eV below r²SCAN+rVV10's, and its conduction-band bottom 0.37 eV above r²SCAN+rVV10's, whose gap is 4.22 eV with the supercell's settings. Unless it is said below, a deep level stays put while those edges move, so its depth changes by that edge's shift.", "The defect's levels aren't settled, since at a charge of +4 and −4 the whole cell rearranged.", "The study goes on without counting those runs of the defect, so none of the numbers below is settled. That leaves no calculated state at a charge of +4 and −4, though one there may be stable. It may lie far lower, so any formation energy below may be far too high, and any charge beyond those that were calculated is a guess. As the Fermi level rises through the gap, the defect's charge goes from +1 to 0, then −1, then −2. (+1/0) lies 0.82 eV above the valence-band top and 4.11 eV below the conduction-band bottom: its hole traps itself on and around one Se (one with 1 C neighbour). That comes from the closed shell's own orbital, counted from the band edge, which avoids the self-interaction that spreads such a carrier. This level moves with that edge, so HSE06's shift is no part of its depth. In our tests a carrier that spreads this far over its neighbours came out 0.2 to 0.3 eV too deep in a cell of the usual size. This study doesn't try the perfect crystal, which may trap a hole as deeply by itself. (0/−1) lies 3.43 eV above the valence-band top and 1.50 eV below the conduction-band bottom. (−1/−2) lies 3.58 eV above the valence-band top and 1.35 eV below the conduction-band bottom.", "At a charge of 0, it has 1 C at 1.57 Å, where N had 1 C at 1.18 Å. At a charge of −1, with one unpaired electron and 52% of the atoms' spin on one C, it has 1 C at 1.65 Å, where N had 1 C at 1.18 Å, and lies 0.5 Å off the site, and one C atom has moved 0.8 Å away from the defect's site. At a charge of −2, it has 1 C at 1.66 Å, where N had 1 C at 1.18 Å, and lies 0.4 Å off the site, and one C atom has moved 0.8 Å away from the defect's site. At a charge of +1 the defect has the trapped hole. 36% of its orbital is on one Se, with 22% on one P, 21% on another Se, 6% on one C and 6% on one N, up to 6.9 Å away. The first Se's bond to C, of 1.76 Å, shortens by 0.03 Å.", "Formation energy, not settled: 3.54 eV with the Fermi level in mid-gap (2.72 eV at the valence-band top and 0.69 eV at the conduction-band bottom), with chemical potentials, counted from the elements at 0 K, of −1.76 eV for P and 0.00 eV for N, in equilibrium with solid Cs₂Se₂ (structure by analogy), solid Cs₂Se₃ from the Materials Project and solid Cs₃P₆N₁₁ from the Materials Project. By these energies the crystal can't form from N₂ at 1000 K and 1 bar (−1.03 eV for N), so, of the growths that its competing phases allow, the one that needs the least of that gas is taken, whether or not it is the best. These energies put the crystal 113 meV per atom above its competing phases of other formulas, so it is taken as level with them, which narrows the chemical potentials' range or fixes them.", "At a charge of −1 the defect can capture a hole from the valence-band top, which frees 3.43 eV. Its luminescence isn't settled, since its levels aren't, so these numbers are only for information. The atoms then move, by 13.3 amu^½ Å in mass-weighted distance, and give 2.11 eV to phonons, so the emission peaks at 1.32 eV. Of that relaxation, 0.23 eV is the correction for the cell's size, mostly for the ions' polarisation beyond it. The motion and its forces are only those within the cell. By the forces that set off that motion, the phonons' mean energy is 29 meV, and so the Huang–Rhys factor is 74. That makes the band 0.58 eV wide at half its height in the cold, and 0.82 eV at 300 K. The two states' parabolas cross 0.21 eV up, which is the classical barrier to capture without light. Any error in HSE06's gap passes into these energies.", "At a charge of +4 and −4 at least one starting structure didn't settle, or rearranged the whole cell, and is left out.", "These further numbers aren't settled. A state at a charge of +2 isn't counted, since this method can't put a further, loosely held hole on the same footing as the trapped first one. States at a charge of +4 and −4 aren't counted, since the whole cell rearranged. If they are counted, then by r²SCAN+rVV10's own states, at +4, +3, +2, +1, 0, −1, −2, −3 and −4, without the trapped one, (+2/+1) lies 0.16 eV above the valence-band top, (−2/−4) lies 0.98 eV below the conduction-band bottom and the uncounted state at a charge of +4 misses being stable by 5.61 eV."], "on_the_method": {"known_error": "This sort of defect wasn't checked systematically, but donors' levels deeper than 0.1 eV were 0.4 eV from measured ones on average, and anion vacancies' 0.6 eV; formation energies were 0.5 eV off for Schottky and Frenkel pairs, nearly all in halides, and a like calculation of neutral oxygen vacancies was 0.8 eV off."}}, "run_times": {"this_property": ["Our DFT code, r²SCAN single point, 2 runs (16 atoms): 10 s (24 k-points) and 20 s (96 k-points) on 4 vCPUs (AMD EPYC).", "Our DFT code, r²SCAN single point with band energies (16 atoms, 24 k-points, bands at 58 k-points): 13 s on 16 vCPUs (AMD EPYC).", "Our DFT code, r²SCAN single point with band energies, 3 runs (16 atoms, 24 k-points): from 13 s (bands at 17 k-points) to 22 s (bands at 28 k-points) on 4 vCPUs (AMD EPYC), summing to 49 s.", "Our DFT code, HSE06 single point with band energies (16 atoms, 3×3×3 k-mesh, bands at 2 k-points): 1.8 min on 16 vCPUs (AMD EPYC).", "Our DFT code, r²SCAN single point with band energies (16 atoms, 54 k-points, bands at 4 k-points): 22 s on 4 vCPUs (AMD EPYC).", "Our DFT code, r²SCAN DFPT Γ-point phonons, permittivity and Born charges with their ground state (16 atoms, 24 k-points, further k-points of its own for the field's response): 46 s on 16 vCPUs (AMD EPYC).", "pydefect, finite-size charge corrections, 43 runs: 2 to 7 s each on 4 vCPUs (AMD EPYC), summing to 2.0 min.", "Its runs, timed or not, include those on the perfect crystal, and any on an element, but not those behind its hull of competing phases."]}}